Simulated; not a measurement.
{"formula": "La6RhBi2", "space_group": "P-62m", "property": "magnetic moments under pressure", "method": {"name": "r²SCAN+rVV10, from cells of slightly less and more volume with the shape and atoms relaxed, at 0 K", "program": "dft", "known_error": "In our tests of r²SCAN on three strongly magnetic metals, the net moment's fall with pressure was within 12% of the measured one in two of them, but three times too small in YFe₂, and in 29 crystals whose d ln m/d ln V was 1 or more, another meta-GGA found no magnetic order in half, and typically differed by a factor of two in the rest."}, "notes": ["The values leave out spin–orbit coupling.", "The remaining notes are on the crystal's structure and ground state.", "r²SCAN+rVV10 can give a metal moments that are too large, or that the real one lacks, and can choose the wrong order."], "caution": "The crystal's structure or ground state is in some doubt; see the notes after the results.", "structure": {"cell": {"a": 8.852, "c": 4.236}, "sites": [["La", "3f", 0.4096, 0, 0], ["La", "3g", 0.7644, 0, 0.5], ["Rh", "1a", 0, 0, 0], ["Bi", "2d", "1/3", "2/3", 0.5]], "relaxed_in": "r²SCAN+rVV10", "starting_structure": "a calculated one from the Alexandria database"}, "values": {"log_moment_slope_with_log_volume": 2.76, "hydrostatic_bulk_modulus_GPa": 47.1}, "ground_state": {"method": "r²SCAN+rVV10", "program": "dft", "energy_above_hull_meV_per_atom": 41, "magnetic_order": "ferromagnetic", "kind_of_order_is_decided_in_this_method": false}, "notes_on_the_results": {"notes": ["With 2% less and more volume (steps of 0.02 in ln V), and the shape and atoms relaxed, in the same magnetic order, the pressure changes by +0.97 and −0.91 GPa, which is a bulk modulus of 47.1 GPa. Each 1% of volume changes a by 0.31% and c by 0.39%.", "The integral of the spin density's size, which is 0.36 μB per atom, changes by −6.00% when squeezed and by +5.04% when stretched, so d ln m/d ln V is 2.76. The net moment changes by −0.061 and +0.056 μB per formula unit.", "The remaining notes are on the crystal's structure and ground state.", "The magnetic order is undecided, since the lowest states are too close to rank with confidence.", "In its magnetic order, a distortion strains the crystal by up to 0.6% and shifts atoms by up to 0.07 Å, which is averaged out in the structure that is given."]}, "run_times": {"this_property": ["r²SCAN+rVV10 relaxation in a fixed cell, 6 runs (9 atoms, 360 k-points, spin-polarised): from 1.9 min to 6.4 min (both of those: 4 steps) on 16 vCPUs, summing to 28 min."]}}